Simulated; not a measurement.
{"series": "Ions by the loss of CO from MoH(CO)ₙ, in the gas", "what_changes": "the number of CO ligands, n", "about": "These values are gathered from the members' own records, and the series may have further members that aren't given here. A pair of members is compared in the methods that have both. The methods disagree on it if two put it in opposite orders, each by more than any stated margin, and it's otherwise too close to tell if one is within that margin. Signs are counted likewise. A percentage is null where the mean size is within the margin. Agreement between methods doesn't show that they're right.", "quantities": [{"quantity": "the threshold at 0 K of dissociative ionisation, in eV", "methods_and_checks": ["A threshold is the least energy that an electron has to bring for the parts at rest, with no barrier or resonance calculated, and a negative one means that the step gives out energy. Single points in PySCF, in a triple-zeta basis with diffuse functions (quadruple zeta for CCSD(T)), on ωB97X-D3(BJ) structures, with a shared spin–orbit shift and, unless the value is vertical, zero-point energy. A member may never have been made. Each ion has the lowest form that any start reached. Other isomers weren't searched for, and may lie lower. The check that follows covers only the members that are marked as within it. On 16 measured thresholds of dissociative ionisation (of halomethanes, three hydrides and three carbonyls), ωB97M-V is off by a mean of 0.25 eV (2.1%), which passes the limit of 3% that was set beforehand, as do its trends."], "members": [{"member": "e⁻ + MoH(CO) → MoH⁺ + CO + 2 e⁻", "ωB97M-V": 8.33, "PBE0-D3(BJ)": 8.7, "r²SCAN-D4": 8.95, "B2GP-PLYP-D3(BJ)": 8.49, "CCSD(T)": 8.49}, {"member": "e⁻ + MoH(CO)2 → MoH(CO)⁺ + CO + 2 e⁻", "note": "CCSD(T) is unsure, since its triples move it by 0.79 eV for this value.", "ωB97M-V": 8.5, "PBE0-D3(BJ)": 9.01, "r²SCAN-D4": 9.29, "B2GP-PLYP-D3(BJ)": 9.08, "CCSD(T)": 8.76}, {"member": "e⁻ + MoH(CO)3 → MoH(CO)2⁺ + CO + 2 e⁻", "note": "The quintet of MoH(CO)2⁺ lies too close to its triplet to be sure of its spin.", "ωB97M-V": 8.65, "PBE0-D3(BJ)": 9.16, "r²SCAN-D4": 9.38, "B2GP-PLYP-D3(BJ)": 9.18, "CCSD(T)": 8.91}, {"member": "e⁻ + MoH(CO)4 → MoH(CO)3⁺ + CO + 2 e⁻", "ωB97M-V": 8.5, "PBE0-D3(BJ)": 8.89, "r²SCAN-D4": 9.06, "B2GP-PLYP-D3(BJ)": 8.87, "CCSD(T)": 8.66}, {"member": "e⁻ + MoH(CO)5 → MoH(CO)4⁺ + CO + 2 e⁻", "note": "ωB97M-V lies 0.30 eV outside the other functionals' range for this value, so the main value is unsure. In smaller compounds of transition metals where it did so, CCSD(T) usually lay towards the others.", "ωB97M-V": 8.56, "PBE0-D3(BJ)": 8.88, "r²SCAN-D4": 9.04, "B2GP-PLYP-D3(BJ)": 8.86}], "agreement": {"margin": 0.05, "all methods": {"on_each_member's_sign": {"agree": 5, "disagree": 0}, "on_each_pair's_order": {"agree": 7, "disagree": 1, "too_close_to_tell": 2}}, "PBE0-D3(BJ) against ωB97M-V": {"on_each_member's_sign": {"agree": 5, "disagree": 0}, "on_each_pair's_order": {"agree": 7, "disagree": 1, "too_close_to_tell": 2}, "mean_difference": 0.42, "mean_absolute_difference_as_percent_of_the_mean_size": 4.9, "mean_absolute_difference_in_changes_between_members_as_percent_of_their_mean_size": 74.3}, "r²SCAN-D4 against ωB97M-V": {"on_each_member's_sign": {"agree": 5, "disagree": 0}, "on_each_pair's_order": {"agree": 7, "disagree": 1, "too_close_to_tell": 2}, "mean_difference": 0.636, "mean_absolute_difference_as_percent_of_the_mean_size": 7.5, "mean_absolute_difference_in_changes_between_members_as_percent_of_their_mean_size": 112.9}, "B2GP-PLYP-D3(BJ) against ωB97M-V": {"on_each_member's_sign": {"agree": 5, "disagree": 0}, "on_each_pair's_order": {"agree": 7, "disagree": 1, "too_close_to_tell": 2}, "mean_difference": 0.388, "mean_absolute_difference_as_percent_of_the_mean_size": 4.6, "mean_absolute_difference_in_changes_between_members_as_percent_of_their_mean_size": 152.9}, "CCSD(T) against ωB97M-V": {"on_each_member's_sign": {"agree": 4, "disagree": 0}, "on_each_pair's_order": {"agree": 5, "disagree": 0, "too_close_to_tell": 1}, "mean_difference": 0.21, "mean_absolute_difference_as_percent_of_the_mean_size": 2.5, "mean_absolute_difference_in_changes_between_members_as_percent_of_their_mean_size": 41.7}}}, {"quantity": "the threshold at 0 K of dissociative attachment, with the electron on what remains, in eV", "methods_and_checks": ["A threshold is the least energy that an electron has to bring for the parts at rest, with no barrier or resonance calculated, and a negative one means that the step gives out energy. Single points in PySCF, in a triple-zeta basis with diffuse functions (quadruple zeta for CCSD(T)), on ωB97X-D3(BJ) structures, with a shared spin–orbit shift and, unless the value is vertical, zero-point energy. A member may never have been made. Each ion has the lowest form that any start reached. Other isomers weren't searched for, and may lie lower. Thresholds of attachment aren't checked against measurements."], "members": [{"member": "e⁻ + MoH(CO) → MoH⁻ + CO", "note": "The methods disagree on the spin of MoH⁻: the septet is lower in PBE0-D3(BJ) and r²SCAN-D4, by up to 0.05 eV. The relaxed MoH⁻ is taken as the quintet in every method. In the reference determinant of CCSD(T), MoH⁻ is a mixture of spins (⟨S²⟩ is 6.57, against 6.00 for a pure quintet), which makes CCSD(T) and B2GP-PLYP-D3(BJ) less sure.", "ωB97M-V": 0.31, "PBE0-D3(BJ)": 0.63, "r²SCAN-D4": 0.68, "B2GP-PLYP-D3(BJ)": 0.52, "CCSD(T)": 0.27}, {"member": "e⁻ + MoH(CO)2 → MoH(CO)⁻ + CO", "note": "The methods disagree on the spin of MoH(CO)⁻: the singlet is lower in B2GP-PLYP-D3(BJ), by up to 0.09 eV. The relaxed MoH(CO)⁻ is taken as the quintet in every method. In the reference determinant of B2GP-PLYP-D3(BJ), MoH(CO)⁻ is a mixture of spins (⟨S²⟩ is 6.49, against 6.00 for a pure quintet), which makes B2GP-PLYP-D3(BJ) less sure.", "ωB97M-V": 0.6, "PBE0-D3(BJ)": 0.82, "r²SCAN-D4": 0.96, "B2GP-PLYP-D3(BJ)": 1.18, "CCSD(T)": 0.63}, {"member": "e⁻ + MoH(CO)3 → MoH(CO)2⁻ + CO", "note": "The methods disagree on the spin of MoH(CO)2⁻: the singlet is lower in B2GP-PLYP-D3(BJ), by up to 0.16 eV. The relaxed MoH(CO)2⁻ is taken as the triplet in every method.", "ωB97M-V": -0.15, "PBE0-D3(BJ)": 0.04, "r²SCAN-D4": 0.11, "B2GP-PLYP-D3(BJ)": -0.11, "CCSD(T)": -0.31}, {"member": "e⁻ + MoH(CO)4 → MoH(CO)3⁻ + CO", "ωB97M-V": -1.37, "PBE0-D3(BJ)": -1.29, "r²SCAN-D4": -1.33, "B2GP-PLYP-D3(BJ)": -1.59, "CCSD(T)": -1.64}, {"member": "e⁻ + MoH(CO)5 → MoH(CO)4⁻ + CO", "ωB97M-V": -1.35, "PBE0-D3(BJ)": -1.4, "r²SCAN-D4": -1.51, "B2GP-PLYP-D3(BJ)": -1.62}], "agreement": {"margin": 0.05, "all methods": {"on_each_member's_sign": {"agree": 4, "disagree": 1}, "on_each_pair's_order": {"agree": 9, "disagree": 0, "too_close_to_tell": 1}}, "PBE0-D3(BJ) against ωB97M-V": {"on_each_member's_sign": {"agree": 4, "disagree": 0, "too_close_to_tell": 1}, "on_each_pair's_order": {"agree": 9, "disagree": 0, "too_close_to_tell": 1}, "mean_difference": 0.152, "mean_absolute_difference_as_percent_of_the_mean_size": 22.8, "mean_absolute_difference_in_changes_between_members_as_percent_of_their_mean_size": 15.7}, "r²SCAN-D4 against ωB97M-V": {"on_each_member's_sign": {"agree": 4, "disagree": 1}, "on_each_pair's_order": {"agree": 9, "disagree": 0, "too_close_to_tell": 1}, "mean_difference": 0.174, "mean_absolute_difference_as_percent_of_the_mean_size": 31.5, "mean_absolute_difference_in_changes_between_members_as_percent_of_their_mean_size": 24.6}, "B2GP-PLYP-D3(BJ) against ωB97M-V": {"on_each_member's_sign": {"agree": 5, "disagree": 0}, "on_each_pair's_order": {"agree": 9, "disagree": 0, "too_close_to_tell": 1}, "mean_difference": 0.068, "mean_absolute_difference_as_percent_of_the_mean_size": 34.9, "mean_absolute_difference_in_changes_between_members_as_percent_of_their_mean_size": 38.0}, "CCSD(T) against ωB97M-V": {"on_each_member's_sign": {"agree": 4, "disagree": 0}, "on_each_pair's_order": {"agree": 6, "disagree": 0}, "mean_difference": -0.11, "mean_absolute_difference_as_percent_of_the_mean_size": 20.6, "mean_absolute_difference_in_changes_between_members_as_percent_of_their_mean_size": 16.0}}}]}